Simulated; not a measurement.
{"formula": "Sc2NbRu3", "space_group": "Cmmm", "property": "electric field gradients and quadrupole couplings", "method": {"name": "r²SCAN", "program": "dft", "known_error": "In our tests on 74 crystals, 83 quadrupole couplings of various elements lay typically 10% from the measured ones, and within 25% four times in five, though small ones can be far off."}, "caution": "Some of these results are doubtful; see the notes after them.", "structure": {"cell": {"a": 4.496, "b": 13.469, "c": 6.386}, "sites": [["Sc", "2a", 0, 0, 0], ["Sc", "2d", 0, 0, 0.5], ["Sc", "4i", 0, 0.3338, 0], ["Nb", "4j", 0, 0.335, 0.5], ["Ru", "4l", 0, 0.5, 0.258], ["Ru", "8n", 0, 0.17, 0.2616]], "relaxed_in": "r²SCAN", "starting_structure": "a guess, made by putting other elements into another crystal's structure, and relaxing or resizing it with learned potentials"}, "values": {"sites": null}, "ground_state": {"method": "r²SCAN", "program": "dft", "energy_above_hull_meV_per_atom": 0, "magnetic_order": "none"}, "notes_on_the_results": {"notes": ["The gradients are for atoms at rest. Vzz is the tensor's principal value of largest size, in 10²¹ V/m², and η its asymmetry. C_Q is the size of eQVzz/h, for ⁹³Nb, which has spin 9/2 and Q = −320 mb (Stone, IAEA, INDC(NDS)-0833, 2021). A site's number counts its element's sites in the structure's order. None is given as a value, since a gradient at Nb didn't settle.", "The gradient at Nb didn't settle, since its Vzz of about +0.23 changes by 0.17 on a coarser mesh of k-points.", "Vzz at other sites: Sc1 −0.56, Sc2 +0.55, Sc3 +0.35, Ru1 −1.38, Ru2 +0.34. Vzz at Ru2 is unsure, since it changes much with the k-points.", "At another element's site that isn't called unsure, a coarser mesh of k-points may change the gradient by up to a quarter, or by 0.04 × 10²¹ V/m² where it is small.", "The remaining notes are on the crystal's structure and ground state.", "Learned potentials relaxed some other structures of this formula and put them higher, and DFT didn't calculate them, so one may still be lower."]}, "run_times": {"this_property": ["r²SCAN single point with electric field gradients, 2 runs (12 atoms): 8 s (480 k-points) and 13 s (960 k-points) on 16 vCPUs (AMD EPYC)."]}}